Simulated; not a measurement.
{"formula": "CrOF", "space_group": "Cmcm", "property": "infrared spectrum", "method": {"name": "r²SCAN+U+rVV10 (U = 1 eV on Cr), from the harmonic vibrations at Γ and the Born charges, with those charges from Berry phases, and with the electronic permittivity in HSE06", "program": "dft", "known_error": "In our tests of r²SCAN on 200 measured infrared and Raman lines of 41 crystals, half of the frequencies were within 1.6% and nine in ten within 7%, soft ones worst, but no intensity was compared with a measurement; none of those tests was on a magnet."}, "notes": ["In our tests HSE06's electronic permittivity was 5% below the measured one in MnO, and 7 to 25% below PBEsol+U's in four oxides.", "By symmetry, the optical modes are 3Ag + 3B1g + 3B3g, seen in Raman spectra alone; and 2B1u + 2B2u + 2B3u, seen in infrared spectra alone.", "Only a few kinds of bond are examined in naming a mode's motion, so it may also stretch others.", "The lines are at their harmonic, transverse frequencies. Stability away from Γ wasn't calculated. Intensities are areas, averaged over directions and for a mole of the formula as it's written. A relative one has the largest as 100, and is null where symmetry forbids the line. Brackets give the direction of the field that is absorbed. Only the main shares of the kinetic energy are given.", "The remaining notes are on the crystal's structure and ground state.", "In our tests on oxides, the gap in r²SCAN with a U missed measured ones by 0.5 eV on average, and was about as often too wide as too narrow.", "r²SCAN+U+rVV10 can choose the wrong magnetic order, or give one to a crystal that really has none."], "caution": "The crystal's structure or ground state is in some doubt; see the notes after the results.", "structure": {"cell": {"a": 3.878, "b": 13.027, "c": 2.985}, "sites": [["Cr", "4c", 0, 0.1842, 0.25], ["O", "4c", 0, 0.7143, 0.25], ["F", "4c", 0, 0.9103, 0.25]], "relaxed_in": "r²SCAN+U+rVV10 (U = 1 eV on Cr)", "starting_structure": "a calculated one from the Alexandria database"}, "values": {"infrared_active_lines": 6, "strongest_line_cm-1": 526, "its_intensity_km_per_mol": 823, "total_intensity_km_per_mol": 1640, "highest_polar_longitudinal_frequency_cm-1": 753, "lines": [{"frequency_cm-1": 142, "symmetry": "B1g", "relative_intensity": null, "raman_active": true, "kinetic_energy": "F 90%"}, {"frequency_cm-1": 200, "symmetry": "B3u (∥ a)", "relative_intensity": 0, "raman_active": false, "kinetic_energy": "F 77%"}, {"frequency_cm-1": 214, "symmetry": "B3g", "relative_intensity": null, "raman_active": true, "kinetic_energy": "Cr 68%, F 30%"}, {"frequency_cm-1": 263, "symmetry": "Ag", "relative_intensity": null, "raman_active": true, "kinetic_energy": "Cr 58%, F 35%"}, {"frequency_cm-1": 335, "symmetry": "B1g", "relative_intensity": null, "raman_active": true, "kinetic_energy": "Cr 88%"}, {"frequency_cm-1": 427, "symmetry": "B1u (∥ c)", "relative_intensity": 15, "raman_active": false, "kinetic_energy": "F 76%", "motion": "stretches Cr–F"}, {"frequency_cm-1": 447, "symmetry": "B3g", "relative_intensity": null, "raman_active": true, "kinetic_energy": "F 69%, Cr 31%", "motion": "stretches Cr–F"}, {"frequency_cm-1": 476, "symmetry": "B1u (∥ c)", "relative_intensity": 67, "raman_active": false, "kinetic_energy": "O 67%, Cr 30%", "motion": "stretches Cr–O"}, {"frequency_cm-1": 493, "symmetry": "B2u (∥ b)", "relative_intensity": 6, "raman_active": false, "kinetic_energy": "F 77%", "motion": "stretches Cr–F"}, {"frequency_cm-1": 499, "symmetry": "B3g", "relative_intensity": null, "raman_active": true, "kinetic_energy": "O 98%", "motion": "stretches Cr–O"}, {"frequency_cm-1": 514, "symmetry": "Ag", "relative_intensity": null, "raman_active": true, "kinetic_energy": "O 91%", "motion": "stretches Cr–O"}, {"frequency_cm-1": 526, "symmetry": "B3u (∥ a)", "relative_intensity": 100, "raman_active": false, "kinetic_energy": "O 72%, Cr 27%", "motion": "stretches Cr–O"}, {"frequency_cm-1": 566, "symmetry": "Ag", "relative_intensity": null, "raman_active": true, "kinetic_energy": "F 64%, Cr 34%", "motion": "stretches Cr–F"}, {"frequency_cm-1": 607, "symmetry": "B2u (∥ b)", "relative_intensity": 11, "raman_active": false, "kinetic_energy": "O 72%, Cr 28%", "motion": "stretches Cr–O"}, {"frequency_cm-1": 639, "symmetry": "B1g", "relative_intensity": null, "raman_active": true, "kinetic_energy": "O 97%", "motion": "stretches Cr–O"}]}, "ground_state": {"method": "r²SCAN+U+rVV10", "program": "dft", "energy_above_hull_meV_per_atom": 72, "magnetic_order": "ferromagnetic", "kind_of_order_is_decided_in_this_method": false}, "notes_on_the_results": {"notes": ["The Born charges, as means over directions and each element's atoms, are 3.02 for Cr, −1.92 for O and −1.10 for F. A line's dipole needn't follow from the mean Born charges, since their principal values run from 1.74 to 3.79 for Cr, from −3.09 to −0.74 for O and from −1.87 to −0.41 for F.", "The remaining notes are on the crystal's structure and ground state.", "Another structure of this formula, one from the Materials Project in space group Pmmn, lies 29 meV per atom below the crystal.", "The magnetic order is undecided, since the lowest states are too close to rank with confidence."]}, "run_times": {"this_property": ["r²SCAN+U+rVV10 finite-difference Γ-point phonons with their ground state (6 atoms, 192 k-points, spin-polarised): 30 s on 16 vCPUs (AMD EPYC).", "r²SCAN+U+rVV10 single point with Berry-phase polarisation, 7 runs (6 atoms, 640 k-points, spin-polarised): 19 to 28 s each on 4 vCPUs (Intel Xeon), summing to 3.0 min.", "r²SCAN+U+rVV10 single point with Berry-phase polarisation, 3 runs (6 atoms, 640 k-points, spin-polarised): 12 to 17 s each on 16 vCPUs (AMD EPYC), summing to 46 s.", "HSE06 single point (6 atoms, 60 k-points, spin-polarised): 9 s on 16 vCPUs (AMD EPYC).", "HSE06 DFPT permittivity and Born charges with their ground state (6 atoms, 60 k-points, further k-points of its own for the field's response, spin-polarised): 2.5 min on 16 vCPUs (AMD EPYC).", "Together these used 74 vCPU-minutes."]}}